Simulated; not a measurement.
{"formula": "Hg5TeS4", "space_group": "P3m1", "property": "relaxed structure and formation energy", "method": {"name": "r²SCAN+rVV10", "program": "our DFT code", "known_error": "On compounds with a large volume per atom in our tests, it missed measured formation enthalpies by 0.06 eV per atom and volumes by 1.7% on average. Its competing phases and elements may have used one too. Put on one zero, their energies agreed within 0.13 meV per atom in nine of ten, but about one magnetic run in fifty ended in another state."}, "notes": ["A learned potential took the relaxation's first steps, and DFT finished it. No distortion of lower symmetry was looked for, except any that an order of spins or orbitals brings, so the crystal may be unstable against one.", "The values with spin–orbit coupling rest on a further run, with no atom moved. All the others leave it out. In our tests on six compounds, our DFT code and VASP differed by 0.01 eV per atom on average in the coupling's effect on the formation energy.", "The hull is built from a list of measured and predicted phases of these elements, in the same method. Most of those were relaxed by a learned potential and then loosely by DFT, which in a few left the potential's cell as it was.", "A label such as Hg1 counts that element's sites, in the structure's order.", "The formation energy is relative to solid Hg, trigonal Te and orthorhombic S₈.", "Our list of phases has no other structure of this formula, so none was compared."], "caution": "Some of these results are doubtful; see the notes after them.", "structure": {"cell": {"a": 4.249, "c": 34.92}, "sites": [["Hg", "1a", 0, 0, 0], ["Hg", "1a", 0, 0, 0.1915], ["Hg", "1a", 0, 0, 0.3826], ["Hg", "1a", 0, 0, 0.5746], ["Hg", "1a", 0, 0, 0.7882], ["Hg", "1b", "1/3", "2/3", 0.0958], ["Hg", "1b", "1/3", "2/3", 0.2871], ["Hg", "1b", "1/3", "2/3", 0.4782], ["Hg", "1b", "1/3", "2/3", 0.6926], ["Hg", "1b", "1/3", "2/3", 0.9052], ["Te", "1a", 0, 0, 0.6558], ["Te", "1a", 0, 0, 0.8685], ["S", "1a", 0, 0, 0.0732], ["S", "1a", 0, 0, 0.2651], ["S", "1a", 0, 0, 0.4566], ["S", "1b", "1/3", "2/3", 0.1692], ["S", "1b", "1/3", "2/3", 0.3609], ["S", "1b", "1/3", "2/3", 0.5523], ["S", "1b", "1/3", "2/3", 0.7646], ["S", "1b", "1/3", "2/3", 0.9771]], "relaxed_in": "r²SCAN+rVV10", "before_relaxation": {"source": "a calculated one from the Alexandria database", "space_group": "P3m1", "cell": {"a": 4.324, "c": 35.552}, "sites": [["Hg", "1a", 0, 0, 0], ["Hg", "1a", 0, 0, 0.1917], ["Hg", "1a", 0, 0, 0.3833], ["Hg", "1a", 0, 0, 0.5754], ["Hg", "1a", 0, 0, 0.7883], ["Hg", "1b", "1/3", "2/3", 0.0959], ["Hg", "1b", "1/3", "2/3", 0.2875], ["Hg", "1b", "1/3", "2/3", 0.4791], ["Hg", "1b", "1/3", "2/3", 0.6927], ["Hg", "1b", "1/3", "2/3", 0.9048], ["Te", "1a", 0, 0, 0.6567], ["Te", "1a", 0, 0, 0.8688], ["S", "1a", 0, 0, 0.073], ["S", "1a", 0, 0, 0.2651], ["S", "1a", 0, 0, 0.4571], ["S", "1b", "1/3", "2/3", 0.1691], ["S", "1b", "1/3", "2/3", 0.3611], ["S", "1b", "1/3", "2/3", 0.553], ["S", "1b", "1/3", "2/3", 0.7649], ["S", "1b", "1/3", "2/3", 0.9768]]}}, "values": {"formation_energy_eV_per_atom": -0.163, "energy_above_hull_meV_per_atom": 63, "cohesive_energy_eV_per_atom": 2.02, "band_gap_eV": 0.0, "states_at_fermi_level_per_eV_per_atom": 0.05, "unenhanced_sommerfeld_coefficient_mJ_per_K2_per_mol_of_atoms": 0.12, "density_g_per_cm3": 7.66, "volume_Å3_per_atom": 27.3, "magnetic_order": "none", "formation_energy_with_spin_orbit_eV_per_atom": -0.176, "band_gap_with_spin_orbit_eV": 0.0, "states_at_fermi_level_with_spin_orbit_per_eV_per_atom": 0.05, "dimensions_of_bonding": 3, "is_polar": true, "nearest_neighbours_Å": {"Hg–S": 2.51, "Hg–Te": 2.77}, "neighbours": {"Hg1, Hg2, Hg3, Hg6, Hg7 and Hg8": "4 S at 2.56 to 2.59 Å [HgS₄ tetrahedron]", "Hg4 and Hg5": "3 S at 2.57 to 2.59 Å and 1 Te at 2.80 to 2.84 Å [HgS₃Te tetrahedron]", "Hg9 and Hg10": "1 S at 2.51 Å and 3 Te at 2.77 Å [HgSTe₃ tetrahedron, angles 100 to 118°]", "Te1 and Te2": "4 Hg at 2.77 to 2.84 Å", "S1, S2, S3, S4, S5, S6, S7 and S8": "4 Hg at 2.51 to 2.59 Å"}, "lowest_mixture_of_other_formulas": [{"formula": "HgS", "space_group": "P3_221", "share_of_atoms": 0.8, "formation_energy_eV_per_atom": -0.242, "structure_is_from": "the Materials Project"}, {"formula": "HgTe", "space_group": "F-43m", "share_of_atoms": 0.2, "formation_energy_eV_per_atom": -0.161, "structure_is_from": "the Materials Project"}], "energy_above_that_mixture_meV_per_atom": 63}, "notes_on_the_results": {"notes": ["The states at the Fermi level are averaged over about 0.1 eV. Its bands overlap so little that this average may be what gives it most of them, so they and the Sommerfeld coefficient are only rough.", "Through its 0 to 3 Te and 1 to 4 S, each Hg shares corners with 12 Hg (Hg–S/Te–Hg 100 to 118°).", "The relaxed crystal is itself among the listed phases, one from Alexandria.", "No lower state came from starting with parallel spins.", "It has no gap, as the valence and conduction bands overlap, by at least 0.03 eV.", "With spin–orbit coupling any gap is at most 0.03 eV.", "Its bands, in r²SCAN+rVV10, touch or overlap only slightly, and that functional can close a real gap."]}, "run_times": {"relaxation_and_ground_state": ["The learned potential PET-MAD, first guess at the structure, which DFT may not use (20 atoms): 11 s on 4 vCPUs (AMD EPYC).", "Our DFT code, r²SCAN+rVV10 single point, 2 runs (20 atoms, spin-polarised): 48 s (27 k-points) and 2.5 min (81 k-points, light settings) on 4 vCPUs.", "Our DFT code, r²SCAN+rVV10 single point, 3 runs (20 atoms): from 10 s (81 k-points, spin-polarised, light settings) to 26 s (81 k-points, light settings) on 16 vCPUs (AMD EPYC), summing to 51 s.", "Our DFT code, r²SCAN+rVV10 relaxation (20 atoms, 144 k-points, 5 steps): 59 s on 16 vCPUs (AMD EPYC).", "Our DFT code, r²SCAN+rVV10 single point with band energies, 3 runs (20 atoms, 144 k-points): from 1.7 min (bands at 33 k-points) to 2.5 min (bands at 64 k-points) on 4 vCPUs (Intel Xeon), summing to 6.0 min.", "Our DFT code, r²SCAN+rVV10 single point with band energies (20 atoms, 144 k-points, bands at 170 k-points): 54 s on 16 vCPUs (AMD EPYC).", "Our DFT code, r²SCAN+rVV10 single point with density of states (20 atoms, 49 k-points, 392-point k-mesh for the density of states): 3.1 min on 4 vCPUs (Intel Xeon Platinum 8488C).", "Our DFT code, r²SCAN+rVV10+SOC single point with density of states (20 atoms, 49 k-points, 392-point k-mesh for the density of states): 25 min on 16 vCPUs (Intel Xeon).", "Our DFT code, r²SCAN+rVV10+SOC single point with band energies (20 atoms, 49 k-points, bands at 9 k-points): 73 s on 4 vCPUs (AMD EPYC 9R45).", "Together these used 8.4 vCPU-hours."]}}